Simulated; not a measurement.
{"series": "Exchange of X in ZnX2 with NH3, in the gas", "what_changes": "the ligand X", "about": "These values are gathered from the members' own records, and the series may have further members that aren't given here. A pair of members is compared in the methods that have both. The methods disagree on it if two put it in opposite orders, each by more than any stated margin, and it's otherwise too close to tell if one is within that margin. Signs are counted likewise. A percentage is null where the mean size is within the margin. Agreement between methods doesn't show that they're right.", "quantities": [{"quantity": "the reaction's enthalpy at 298 K, in kJ/mol", "methods_and_checks": ["Single points, in Gaussian bases, on PBE0-D3(BJ) structures, with shared vibrational and spin–orbit terms. CCSD(T) is in a triple-zeta basis, with MP2's correction to quadruple zeta. A member may never have been made. The check that follows covers only the members that are marked as within it. On 30 measured exchange enthalpies (nearly all the mean, per ligand, of replacing all of a centre's halides, methyls or hydrides with HF or water), ωB97M-V is off by a mean of 5 kJ/mol (11%), and passes the marks that were set beforehand."], "members": [{"member": "ZnH2 (X = H)", "ωB97M-V": -8.3, "PBE0-D3(BJ)": -7.3, "r²SCAN-D4": -15.6, "ωB97M(2)": -13.1, "CCSD(T)": -18.2}, {"member": "ZnMe2 (X = Me)", "ωB97M-V": -35.7, "PBE0-D3(BJ)": -34.1, "r²SCAN-D4": -39.0, "ωB97M(2)": -37.8, "CCSD(T)": -37.1}, {"member": "ZnEt2 (X = Et)", "ωB97M-V": -48.4, "PBE0-D3(BJ)": -46.2, "r²SCAN-D4": -50.5, "ωB97M(2)": -49.7, "CCSD(T)": -47.3}, {"member": "Zn(iPr)2 (X = iPr, isopropyl)", "ωB97M-V": -57.2, "PBE0-D3(BJ)": -54.3, "r²SCAN-D4": -58.0, "ωB97M(2)": -57.5, "CCSD(T)": -53.7}, {"member": "ZnF2 (X = F)", "ωB97M-V": 38.5, "PBE0-D3(BJ)": 35.3, "r²SCAN-D4": 39.8, "ωB97M(2)": 36.7, "CCSD(T)": 30.9}, {"member": "ZnCl2 (X = Cl)", "ωB97M-V": 102.5, "PBE0-D3(BJ)": 104.2, "r²SCAN-D4": 101.6, "ωB97M(2)": 99.1, "CCSD(T)": 96.0}, {"member": "ZnBr2 (X = Br)", "ωB97M-V": 118.8, "PBE0-D3(BJ)": 122.1, "r²SCAN-D4": 117.6, "ωB97M(2)": 119.6, "CCSD(T)": 114.2}, {"member": "ZnI2 (X = I)", "ωB97M-V": 128.4, "PBE0-D3(BJ)": 133.8, "r²SCAN-D4": 127.7, "ωB97M(2)": 130.6, "CCSD(T)": 123.6}, {"member": "Zn(NMe2)2 (X = NMe2, dimethylamido)", "ωB97M-V": -8.7, "PBE0-D3(BJ)": -7.4, "r²SCAN-D4": -6.1, "ωB97M(2)": -6.0, "CCSD(T)": -2.8}, {"member": "Zn(NEtMe)2 (X = NEtMe, ethylmethylamido)", "ωB97M-V": -3.3, "PBE0-D3(BJ)": -2.1, "r²SCAN-D4": -0.3, "ωB97M(2)": -0.8, "CCSD(T)": 3.6}, {"member": "Zn(NEt2)2 (X = NEt2, diethylamido)", "ωB97M-V": 3.1, "PBE0-D3(BJ)": 3.8, "r²SCAN-D4": 6.0, "ωB97M(2)": 5.1, "CCSD(T)": 10.6}, {"member": "Zn(OMe)2 (X = OMe, methoxo)", "ωB97M-V": 8.6, "PBE0-D3(BJ)": 8.6, "r²SCAN-D4": 12.8, "ωB97M(2)": 10.6, "CCSD(T)": 10.3}, {"member": "Zn(OEt)2 (X = OEt, ethoxo)", "ωB97M-V": 14.5, "PBE0-D3(BJ)": 14.6, "r²SCAN-D4": 19.0, "ωB97M(2)": 16.4, "CCSD(T)": 17.9}, {"member": "Zn(OiPr)2 (X = OiPr, isopropoxo)", "ωB97M-V": 17.4, "PBE0-D3(BJ)": 17.9, "r²SCAN-D4": 22.7, "ωB97M(2)": 20.3, "CCSD(T)": 22.5}, {"member": "Zn(OtBu)2 (X = OtBu, tert-butoxo)", "ωB97M-V": 17.6, "PBE0-D3(BJ)": 17.6, "r²SCAN-D4": 22.4, "ωB97M(2)": 21.2, "CCSD(T)": 24.0}, {"member": "Zn(acac)2 (X = acac, acetylacetonato)", "ωB97M-V": 112.3, "PBE0-D3(BJ)": 107.6, "r²SCAN-D4": 112.8, "ωB97M(2)": 115.9, "CCSD(T)": 123.6}], "agreement": {"margin": 4.0, "all methods": {"on_each_member's_sign": {"agree": 13, "disagree": 0, "too_close_to_tell": 3}, "on_each_pair's_order": {"agree": 112, "disagree": 1, "too_close_to_tell": 7}}, "PBE0-D3(BJ) against ωB97M-V": {"on_each_member's_sign": {"agree": 14, "disagree": 0, "too_close_to_tell": 2}, "on_each_pair's_order": {"agree": 115, "disagree": 0, "too_close_to_tell": 5}, "mean_difference": 0.875, "mean_absolute_difference_as_percent_of_the_mean_size": 4.1, "mean_absolute_difference_in_changes_between_members_as_percent_of_their_mean_size": 3.8}, "r²SCAN-D4 against ωB97M-V": {"on_each_member's_sign": {"agree": 14, "disagree": 0, "too_close_to_tell": 2}, "on_each_pair's_order": {"agree": 116, "disagree": 0, "too_close_to_tell": 4}, "mean_difference": 0.8, "mean_absolute_difference_as_percent_of_the_mean_size": 6.3, "mean_absolute_difference_in_changes_between_members_as_percent_of_their_mean_size": 5.9}, "ωB97M(2) against ωB97M-V": {"on_each_member's_sign": {"agree": 14, "disagree": 0, "too_close_to_tell": 2}, "on_each_pair's_order": {"agree": 115, "disagree": 0, "too_close_to_tell": 5}, "mean_difference": 0.656, "mean_absolute_difference_as_percent_of_the_mean_size": 5.2, "mean_absolute_difference_in_changes_between_members_as_percent_of_their_mean_size": 4.4}, "CCSD(T) against ωB97M-V": {"on_each_member's_sign": {"agree": 13, "disagree": 0, "too_close_to_tell": 3}, "on_each_pair's_order": {"agree": 113, "disagree": 1, "too_close_to_tell": 6}, "mean_difference": 1.12, "mean_absolute_difference_as_percent_of_the_mean_size": 12.1, "mean_absolute_difference_in_changes_between_members_as_percent_of_their_mean_size": 10.9}}}, {"quantity": "the saddle point's enthalpy over the separate reactants at 298 K, in kJ/mol", "methods_and_checks": ["Single points, in Gaussian bases, on PBE0-D3(BJ) structures, with shared vibrational and spin–orbit terms. CCSD(T) is in a triple-zeta basis, with MP2's correction to quadruple zeta. A member may never have been made. The check that follows covers only the members that are marked as within it. A check on 9 measured activation energies (of β-hydride elimination from alkyls of B, Al and Ga, and of the decay of SiH4, Si2H6 and GeH4) missed its marks, as only 5 gave a saddle in PBE0. With ωB97M-V added for such saddles, 9 of the same cases give one, and ωB97M-V is off by a mean of 10 kJ/mol (6.3%), and most on Si2H6, whose saddle lies under its products. Its changes between like molecules are 83% off, and too few are clear for a verdict. Any complex of the two reactants isn't calculated here. Where a Lewis acid meets a base such as NH3 or H2O, the barrier from their complex can be higher by 100 kJ/mol or more."], "members": [{"member": "ZnH2 (X = H)", "ωB97M-V": 103.1, "PBE0-D3(BJ)": 89.0, "r²SCAN-D4": 82.7, "ωB97M(2)": 102.8, "CCSD(T)": 95.3}, {"member": "ZnMe2 (X = Me)", "ωB97M-V": 114.7, "PBE0-D3(BJ)": 102.1, "r²SCAN-D4": 97.7, "ωB97M(2)": 117.1, "CCSD(T)": 110.9}, {"member": "ZnEt2 (X = Et)", "ωB97M-V": 107.4, "PBE0-D3(BJ)": 95.2, "r²SCAN-D4": 91.0, "ωB97M(2)": 110.2, "CCSD(T)": 104.4}, {"member": "Zn(iPr)2 (X = iPr, isopropyl)", "ωB97M-V": 108.9, "PBE0-D3(BJ)": 97.5, "r²SCAN-D4": 93.8, "ωB97M(2)": 112.2, "CCSD(T)": 105.7}, {"member": "ZnF2 (X = F)", "note": "The saddle lies below the separate reactants, which first bind to each other. In enthalpy the saddle lies below the separate products, so parting those takes more than this barrier.", "ωB97M-V": -9.2, "PBE0-D3(BJ)": -17.4, "r²SCAN-D4": -18.8, "ωB97M(2)": -8.5, "CCSD(T)": -17.1}, {"member": "Zn(NMe2)2 (X = NMe2, dimethylamido)", "ωB97M-V": 3.8, "PBE0-D3(BJ)": -7.4, "r²SCAN-D4": -9.0, "ωB97M(2)": 4.2, "CCSD(T)": -2.1}, {"member": "Zn(NEtMe)2 (X = NEtMe, ethylmethylamido)", "ωB97M-V": 3.7, "PBE0-D3(BJ)": -6.5, "r²SCAN-D4": -7.7, "ωB97M(2)": 4.4, "CCSD(T)": -2.1}, {"member": "Zn(NEt2)2 (X = NEt2, diethylamido)", "ωB97M-V": 9.2, "PBE0-D3(BJ)": -0.2, "r²SCAN-D4": -1.0, "ωB97M(2)": 10.2, "CCSD(T)": 3.2}, {"member": "Zn(OMe)2 (X = OMe, methoxo)", "note": "The saddle lies below the separate reactants, which first bind to each other. In enthalpy the saddle lies below the separate products, so parting those takes more than this barrier.", "ωB97M-V": -9.0, "PBE0-D3(BJ)": -17.4, "r²SCAN-D4": -17.5, "ωB97M(2)": -7.2, "CCSD(T)": -15.2}, {"member": "Zn(OEt)2 (X = OEt, ethoxo)", "note": "The saddle lies below the separate reactants, which first bind to each other. In enthalpy the saddle lies below the separate products, so parting those takes more than this barrier.", "ωB97M-V": -5.6, "PBE0-D3(BJ)": -13.2, "r²SCAN-D4": -12.3, "ωB97M(2)": -3.3, "CCSD(T)": -11.4}, {"member": "Zn(OiPr)2 (X = OiPr, isopropoxo)", "note": "The saddle lies below the separate reactants, which first bind to each other. In enthalpy the saddle lies below the separate products, so parting those takes more than this barrier.", "ωB97M-V": -3.6, "PBE0-D3(BJ)": -10.9, "r²SCAN-D4": -8.7, "ωB97M(2)": -0.3, "CCSD(T)": -7.5}, {"member": "Zn(OtBu)2 (X = OtBu, tert-butoxo)", "note": "The saddle lies below the separate reactants, which first bind to each other. In enthalpy the saddle lies below the separate products, so parting those takes more than this barrier.", "ωB97M-V": -4.4, "PBE0-D3(BJ)": -11.6, "r²SCAN-D4": -9.5, "ωB97M(2)": -0.7, "CCSD(T)": -7.4}], "agreement": {"margin": 4.0, "all methods": {"on_each_member's_sign": {"agree": 6, "disagree": 2, "too_close_to_tell": 4}, "on_each_pair's_order": {"agree": 52, "disagree": 0, "too_close_to_tell": 14}}, "PBE0-D3(BJ) against ωB97M-V": {"on_each_member's_sign": {"agree": 8, "disagree": 0, "too_close_to_tell": 4}, "on_each_pair's_order": {"agree": 57, "disagree": 0, "too_close_to_tell": 9}, "mean_difference": -9.98, "mean_absolute_difference_as_percent_of_the_mean_size": 24.8, "mean_absolute_difference_in_changes_between_members_as_percent_of_their_mean_size": 4.8}, "r²SCAN-D4 against ωB97M-V": {"on_each_member's_sign": {"agree": 8, "disagree": 0, "too_close_to_tell": 4}, "on_each_pair's_order": {"agree": 52, "disagree": 0, "too_close_to_tell": 14}, "mean_difference": -11.5, "mean_absolute_difference_as_percent_of_the_mean_size": 28.7, "mean_absolute_difference_in_changes_between_members_as_percent_of_their_mean_size": 10.2}, "ωB97M(2) against ωB97M-V": {"on_each_member's_sign": {"agree": 7, "disagree": 0, "too_close_to_tell": 5}, "on_each_pair's_order": {"agree": 58, "disagree": 0, "too_close_to_tell": 8}, "mean_difference": 1.84, "mean_absolute_difference_as_percent_of_the_mean_size": 4.7, "mean_absolute_difference_in_changes_between_members_as_percent_of_their_mean_size": 2.7}, "CCSD(T) against ωB97M-V": {"on_each_member's_sign": {"agree": 8, "disagree": 0, "too_close_to_tell": 4}, "on_each_pair's_order": {"agree": 58, "disagree": 0, "too_close_to_tell": 8}, "mean_difference": -5.19, "mean_absolute_difference_as_percent_of_the_mean_size": 12.9, "mean_absolute_difference_in_changes_between_members_as_percent_of_their_mean_size": 3.6}}}]}